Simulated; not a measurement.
{"material": "ZrO2 with Y on 6.25% of the cation sites and Nb on 6.25% of the cation sites, stress-free", "series": ["Fluorite oxides with 2 Y on cation sites and 2 Nb on cation sites, in a cell of 32 formula units, stress-free: the host changes", "ZrO2 with 2 X on cation sites and 2 Nb on cation sites, in a cell of 32 formula units, stress-free: the element X changes", "ZrO2 with n Y on cation sites and n Nb on cation sites, in a cell of 32 formula units, stress-free: the number n changes", "ZrO2 with 2 Y on cation sites and 2 X on cation sites, in a cell of 32 formula units, stress-free: the element X changes"], "method": "Plane-wave PAW DFT in our DFT code, with static nuclei, in a neutral periodic cell of 32 formula units, Zr28Y2Nb2O64. Structures were searched with the learned potential PET-MAD, which also proposed the steps, and relaxed on r²SCAN+rVV10's forces at the k-point (¼, ¼, ¼). Values in r²SCAN, PBEsol and LDA are each relaxed again in that functional, on its own lattice, and HSE06's are single points on the r²SCAN+rVV10 structures. Energies, gaps and charges are taken on four k-points that include Γ, after a search for lower electronic states, which also tries spin in the main method, and in the others if the gap is narrow. A gap is between the last filled and the first empty level there, a defect's included. The smooth cutoff is centred at 570 eV, or 510 eV in HSE06. The cell's edges are free and its angles held. The polar phase's long axis is a, its polar and spacer layers alternate along b, and its polar axis is c. Space groups are those of the pure oxides. The starting state was tested for a plateau by relaxing its atoms further, towards 0.001 eV/Å, and then its cell if they moved, and any fall of over 0.5 meV per formula unit was kept. The reversed states and any minimum on a route weren't tested so. The cations are in one fixed quasi-random arrangement. Coordinations are Hoppe's effective ones, with their weighted bond lengths. The dopants' and vacancies' sites aren't searched again in the reversed state, so it can differ in energy. Uniform reversal is a climbing elastic band on which the rows of anions along c are held in step, as is the ions' net shift along a and b. The atoms are otherwise free. A barrier is its top over the starting state. That top wasn't tested for a second unstable direction, so a lower way may lie beside it. The polarisation is half the charge that a reversal moves along c, by Berry phases. Those phases, and the images' and the reversed state's energies, are at (¼, ¼, ¼). The steepest slope is the field along c at which the band's own path would run downhill throughout. Nothing is relaxed in a field, so it only estimates the intrinsic coercive field. Real films switch by nuclei and moving walls, at lower fields. The free path holds no atoms, and its barrier depends on the cell's size. It was searched with PET-MAD, on which its way between the saddles rests. The other methods have only the saddle that is highest in the main one.", "known_errors": ["The checks against measurements give mean differences, for r²SCAN+rVV10 unless another method is named. Our marks were set beforehand. A value's is in brackets, and changes between compositions or stresses have to be within 50% of their size, with 80% going the right way.", "The polarisation by the tetragonal route, against spontaneous ones inferred from Y-doped HfO2 films: 12% off on 3 values (mark 20%). This met our marks.", "That polarisation, against √3 times the remanent one of (111) HfO2 films with Ce, Y or Zr: 2.1 times as large on 5 values (mark 20%); the changes are 46% off; 2 of 2 go the right way. This missed our marks. A remanent value counts only the part of a film that is polar and switches.", "The steepest slope of a uniform reversal's energy against its polarisation, on the route where it's least, against the coercive fields along c of (111) HfO2 films with Ce, Y or Zr: 7.7 times as large on 5 values (mark 50%). This missed our marks. Films switch by nuclei and moving walls.", "Barriers have no measured values. Other dopants weren't checked, nor the effects of vacancies or strain.", "VASP's r²SCAN+rVV10 differs by 4% on 22 barriers (of 74 meV per formula unit on average).", "In undoped crystals, on 24 barriers (of 106 meV per formula unit on average), the differences from the RPA are 5% for r²SCAN+rVV10, 7% for r²SCAN, 5% for PBEsol, 9% for LDA and 12% for HSE06.", "The free path is searched twice, the second time harder, and the lower sound one is kept. ", "Our DFT code warns that the Berry phases' mesh is coarse, but 2×2×4 k-points changed 15 polarisations by 0.3% at most.", "Another quasi-random arrangement of the dopants changed 48 uniform barriers by 11% on average, and 37 meV per formula unit at most."], "doubts": ["Some of these results are doubtful; see the notes after them."], "starting_state": {"r²SCAN+rVV10": {"a_b_c_A": [5.276, 5.069, 5.091], "volume_per_cation_site_A3": 34.04, "by_element": {"Y": {"coordination": 6.8, "bond_A": 2.262, "bader_charge_e": 2.25}, "Zr": {"coordination": 6.7, "bond_A": 2.146, "bader_charge_e": 2.69}, "Nb": {"coordination": 6.4, "bond_A": 2.042, "bader_charge_e": 2.88}, "O": {"coordination": 3.3, "bond_A": 2.141, "bader_charge_e": -1.34}}, "mean_anion_shifts_from_fluorite_A": {"tetragonal_along_a": 0.357, "polar_along_c": 0.285, "antipolar_along_c": 0.276}}, "gap_eV": {"r²SCAN+rVV10": 3.59, "HSE06": 4.69}}, "uniform_reversal": {"by the tetragonal structure": {"motion": "The threefold oxygens go back through their fluorite sites, and the same layers end polar.", "barrier_meV_per_formula_unit": {"r²SCAN+rVV10": 30.9, "r²SCAN": 29.2, "PBEsol": 31.1, "HSE06": 28.5}, "polarisation_uC_per_cm2": {"r²SCAN+rVV10": 53.0, "r²SCAN": 50.8, "PBEsol": 53.8, "LDA": 56.1}, "steepest_slope_as_a_field_there_and_back_MV_per_cm": {"r²SCAN+rVV10": [8.6, 8.8], "r²SCAN": [8.3, 8.0], "PBEsol": [8.9, 9.0], "LDA": [9.0, 9.6]}, "reversed_state's_energy_meV_per_formula_unit": {"r²SCAN+rVV10": -3.1, "r²SCAN": -3.1, "PBEsol": -3.0, "LDA": -3.0}, "r²SCAN+rVV10": {"tetragonal_minimum": "yes", "anions'_mean_travel_against_the_cations_A": 0.569, "effective_charge_of_an_anion_over_that_travel_e": -1.98, "images": {"charge_switched_uC_per_cm2": [0.0, 7.3, 14.6, 21.4, 26.8, 39.7, 53.1, 66.0, 79.0, 84.6, 91.4, 98.7, 106.0], "energy_meV_per_formula_unit": [0.0, 6.2, 19.2, 28.8, 30.9, 20.4, 10.2, 18.8, 29.3, 26.7, 16.3, 3.1, -3.1], "largest_force_left_eV_per_A": 0.04}}, "top": {"r²SCAN+rVV10": {"a_b_c_A": [5.256, 5.099, 5.102], "volume_per_cation_site_A3": 34.18, "by_element": {"Y": {"coordination": 7.2, "bond_A": 2.288, "bader_charge_e": 2.26}, "Zr": {"coordination": 6.3, "bond_A": 2.136, "bader_charge_e": 2.69}, "Nb": {"coordination": 5.0, "bond_A": 1.969, "bader_charge_e": 2.86}, "O": {"coordination": 3.1, "bond_A": 2.13, "bader_charge_e": -1.34}}, "mean_anion_shifts_from_fluorite_A": {"tetragonal_along_a": 0.31, "polar_along_c": 0.133, "antipolar_along_c": 0.103}}, "gap_eV": {"r²SCAN+rVV10": 3.76, "HSE06": 4.85}}}, "with the layers changing roles": {"motion": "The spacer layers turn polar as the polar ones turn into spacers. Halfway is the Pbcn structure, or the tetragonal one where the antipolar shift vanishes.", "barrier_meV_per_formula_unit": {"r²SCAN+rVV10": 33.2, "r²SCAN": 31.1, "PBEsol": 33.7, "LDA": 32.6, "HSE06": 31.0}, "polarisation_uC_per_cm2": {"r²SCAN+rVV10": 53.3, "r²SCAN": 51.0, "PBEsol": 54.0, "LDA": 56.2}, "steepest_slope_as_a_field_there_and_back_MV_per_cm": {"r²SCAN+rVV10": [8.3, 9.4], "r²SCAN": [7.7, 8.9], "PBEsol": [8.5, 9.8], "LDA": [8.8, 10.0]}, "reversed_state's_energy_meV_per_formula_unit": {"r²SCAN+rVV10": -1.5, "r²SCAN": -1.5, "PBEsol": -1.4, "LDA": -1.3}, "antipolar_shift_near_halfway_A": {"r²SCAN+rVV10": 0.01, "r²SCAN": 0.01, "PBEsol": 0.01, "LDA": 0.01}, "r²SCAN+rVV10": {"anions'_mean_travel_against_the_cations_A": 0.572, "effective_charge_of_an_anion_over_that_travel_e": -1.98, "images": {"charge_switched_uC_per_cm2": [0.0, 6.4, 12.9, 19.7, 27.6, 35.1, 43.7, 56.5, 67.5, 79.2, 82.1, 89.0, 95.4, 101.5, 106.5], "energy_meV_per_formula_unit": [0.0, 4.9, 15.7, 26.4, 30.9, 27.1, 18.9, 15.3, 24.8, 33.1, 32.3, 23.9, 11.2, 1.4, -1.5], "largest_force_left_eV_per_A": 0.06}}, "top": {"r²SCAN+rVV10": {"a_b_c_A": [5.259, 5.099, 5.1], "volume_per_cation_site_A3": 34.19, "by_element": {"Y": {"coordination": 7.1, "bond_A": 2.285, "bader_charge_e": 2.26}, "Zr": {"coordination": 6.3, "bond_A": 2.135, "bader_charge_e": 2.69}, "Nb": {"coordination": 5.4, "bond_A": 1.996, "bader_charge_e": 2.87}, "O": {"coordination": 3.1, "bond_A": 2.13, "bader_charge_e": -1.34}}, "mean_anion_shifts_from_fluorite_A": {"tetragonal_along_a": 0.312, "polar_along_c": -0.132, "antipolar_along_c": 0.103}}, "gap_eV": {"r²SCAN+rVV10": 3.65, "HSE06": 4.75}}}, "across the cation planes": {"motion": "The threefold oxygens go on through a plane of cations, by the Pbcm structure. That moves charge the opposite way to the other two routes.", "barrier_meV_per_formula_unit": {"r²SCAN+rVV10": 122.6, "r²SCAN": 135.0, "PBEsol": 127.6, "LDA": 125.0, "HSE06": 155.2}, "polarisation_uC_per_cm2": {"r²SCAN+rVV10": 66.7, "r²SCAN": 68.2, "PBEsol": 66.5, "LDA": 66.1}, "steepest_slope_as_a_field_there_and_back_MV_per_cm": {"r²SCAN+rVV10": [13.4, 13.4], "r²SCAN": [14.3, 14.2], "PBEsol": [14.3, 14.3], "LDA": [14.3, 14.5]}, "reversed_state's_energy_meV_per_formula_unit": {"r²SCAN+rVV10": 0.6, "r²SCAN": 0.7, "PBEsol": 0.5, "LDA": 0.4}, "r²SCAN+rVV10": {"anions'_mean_travel_against_the_cations_A": 0.703, "effective_charge_of_an_anion_over_that_travel_e": -2.02, "images": {"charge_switched_uC_per_cm2": [0.0, 8.8, 19.7, 33.3, 49.0, 66.4, 85.1, 101.1, 114.2, 124.6, 133.3], "energy_meV_per_formula_unit": [0.0, 7.7, 33.2, 71.6, 107.7, 122.5, 106.0, 69.3, 32.4, 8.4, 0.6], "largest_force_left_eV_per_A": 0.04}}, "top": {"r²SCAN+rVV10": {"a_b_c_A": [5.297, 5.014, 5.003], "volume_per_cation_site_A3": 33.21, "by_element": {"Y": {"coordination": 6.6, "bond_A": 2.27, "bader_charge_e": 2.24}, "Zr": {"coordination": 6.2, "bond_A": 2.13, "bader_charge_e": 2.67}, "Nb": {"coordination": 5.7, "bond_A": 1.997, "bader_charge_e": 2.86}, "O": {"coordination": 3.0, "bond_A": 2.112, "bader_charge_e": -1.33}}, "mean_anion_shifts_from_fluorite_A": {"tetragonal_along_a": 0.37, "polar_along_c": 0.623, "antipolar_along_c": 0.623}}, "gap_eV": {"r²SCAN+rVV10": 3.73, "HSE06": 4.76}}}}, "easiest_uniform_route": {"r²SCAN+rVV10": "by the tetragonal structure", "r²SCAN": "by the tetragonal structure or with the layers changing roles (within 2 meV)", "PBEsol": "by the tetragonal structure", "HSE06": "by the tetragonal structure"}, "lowest_free_path_found": {"search": "PET-MAD relaxed 14 paths, towards 3 reversed states. The one that was kept, by its r²SCAN+rVV10 top, began as the route by the tetragonal structure, taken as a moving front. It has 2 high summits in PET-MAD, of which r²SCAN+rVV10 refined 1.", "barrier_meV_per_formula_unit": {"r²SCAN+rVV10": 27.8, "r²SCAN": 26.1, "PBEsol": 28.3, "LDA": 26.2, "HSE06": 25.7}, "note": "Its rows of oxygen are in step at its top, as at a saddle of uniform reversal, though a single atom can lead the motion there. That top is lower than the bands above found.", "r²SCAN+rVV10": {"barrier_eV_per_cell": 0.89, "rows_of_oxygen_at_the_top": {"under a fifth of the way": 0, "on their way": 8, "over four fifths of the way": 0}}, "top": {"r²SCAN+rVV10": {"a_b_c_A": [5.253, 5.097, 5.103], "volume_per_cation_site_A3": 34.16, "by_element": {"Y": {"coordination": 7.2, "bond_A": 2.291, "bader_charge_e": 2.26}, "Zr": {"coordination": 6.4, "bond_A": 2.139, "bader_charge_e": 2.69}, "Nb": {"coordination": 5.1, "bond_A": 1.975, "bader_charge_e": 2.86}, "O": {"coordination": 3.1, "bond_A": 2.132, "bader_charge_e": -1.34}}, "mean_anion_shifts_from_fluorite_A": {"tetragonal_along_a": 0.309, "polar_along_c": 0.133, "antipolar_along_c": 0.105}}, "gap_eV": {"r²SCAN+rVV10": 3.76, "HSE06": 4.86}}}, "changes": {"from": "ZrO2, stress-free", "the barrier to uniform reversal by the tetragonal structure, in meV per formula unit": {"r²SCAN+rVV10": -11.3, "r²SCAN": -11.6, "PBEsol": -10.4, "HSE06": -12.6, "methods_agree_on_the_sign": "yes"}, "the barrier to uniform reversal with the layers changing roles, in meV per formula unit": "Not compared, as the two cases' bands pass by different structures halfway.", "the barrier to uniform reversal across the cation planes, in meV per formula unit": {"r²SCAN+rVV10": -6.5, "r²SCAN": -7.4, "PBEsol": -7.2, "LDA": -5.7, "HSE06": -8.6, "methods_agree_on_the_sign": "yes"}, "the barrier on the lowest free path found, in meV per formula unit": {"r²SCAN+rVV10": -14.4, "r²SCAN": -14.7, "PBEsol": -13.3, "LDA": -12.1, "HSE06": -15.2, "methods_agree_on_the_sign": "yes"}, "the polarisation that reverses by the tetragonal structure, in μC/cm²": {"r²SCAN+rVV10": -0.7, "r²SCAN": -0.9, "PBEsol": -0.7, "LDA": -0.3, "methods_agree_on_the_sign": "too close to tell"}, "the polarisation that reverses across the cation planes, in μC/cm²": {"r²SCAN+rVV10": 0.2, "r²SCAN": 0.4, "PBEsol": 0.3, "LDA": 0.0, "methods_agree_on_the_sign": "too close to tell"}}, "r²SCAN+rVV10_structure_at_the_top_by_the_tetragonal_structure": {"cell_A": [[10.512, 0.0, 0.0], [0.0, 10.197, 0.0], [0.0, 0.0, 10.203]], "fractional_positions": {"Y": "0.0062 0.0019 0.0153; 0.5083 0.4970 0.5142", "Zr": "0.0087 0.0066 0.5094; 0.9920 0.2490 0.2604; 0.9983 0.2462 0.7592; 0.0023 0.5024 0.0102; 0.0069 0.5034 0.5105; 0.9934 0.7483 0.2630; 0.9907 0.7476 0.7609; 0.2445 0.0037 0.2566; 0.2412 0.0025 0.7579; 0.2574 0.2414 0.0043; 0.2596 0.2468 0.5092; 0.2406 0.5036 0.7612; 0.2582 0.7483 0.0120; 0.2550 0.7473 0.5078; 0.5081 0.0039 0.0124; 0.5056 0.0015 0.5069; 0.4954 0.2475 0.2623; 0.4932 0.2433 0.7601; 0.5068 0.5069 0.0078; 0.4985 0.7460 0.2578; 0.7425 0.0089 0.2604; 0.7483 0.0018 0.7647; 0.7582 0.2480 0.0085; 0.7585 0.2462 0.5152; 0.7401 0.5056 0.2583; 0.7464 0.5009 0.7594; 0.7609 0.7529 0.0107; 0.7579 0.7431 0.5072", "Nb": "0.2413 0.5032 0.2578; 0.4906 0.7459 0.7569", "O": "0.1465 0.1371 0.1426; 0.1056 0.1402 0.3901; 0.1468 0.1298 0.6359; 0.1148 0.1407 0.8851; 0.0825 0.3951 0.1610; 0.1687 0.3968 0.3980; 0.0954 0.3825 0.6472; 0.1619 0.3910 0.9068; 0.1535 0.6253 0.1429; 0.1032 0.6366 0.3903; 0.1463 0.6316 0.6387; 0.0997 0.6346 0.8924; 0.1034 0.8757 0.1630; 0.1662 0.8957 0.4127; 0.0828 0.8895 0.6591; 0.1677 0.8845 0.9036; 0.3943 0.1282 0.1356; 0.3548 0.1033 0.3914; 0.3955 0.1200 0.6357; 0.3582 0.1065 0.8888; 0.3255 0.3727 0.1617; 0.4089 0.3427 0.4091; 0.3428 0.3670 0.6587; 0.4150 0.3526 0.9150; 0.3961 0.6214 0.1390; 0.3445 0.6070 0.3826; 0.3950 0.6295 0.6464; 0.3512 0.6108 0.8922; 0.3494 0.8747 0.1433; 0.4147 0.8492 0.4076; 0.3355 0.8635 0.6540; 0.4205 0.8505 0.8994; 0.6426 0.1340 0.1335; 0.6030 0.1293 0.3831; 0.6471 0.1183 0.6319; 0.6060 0.1385 0.8868; 0.5776 0.3963 0.1636; 0.6673 0.3816 0.4027; 0.6026 0.3742 0.6661; 0.6657 0.4030 0.9192; 0.6461 0.6330 0.1294; 0.6103 0.6377 0.3808; 0.6473 0.6328 0.6407; 0.5952 0.6449 0.8808; 0.5925 0.8907 0.1617; 0.6646 0.8931 0.4149; 0.5768 0.8801 0.6676; 0.6640 0.9003 0.9176; 0.8864 0.1273 0.1443; 0.8546 0.1140 0.3932; 0.8987 0.1174 0.6402; 0.8550 0.1231 0.8847; 0.8361 0.3699 0.1518; 0.9172 0.3577 0.4099; 0.8459 0.3639 0.6545; 0.9128 0.3628 0.9026; 0.8981 0.6241 0.1372; 0.8557 0.6118 0.3882; 0.8970 0.6159 0.6383; 0.8493 0.6156 0.8905; 0.8436 0.8677 0.1578; 0.9154 0.8573 0.4112; 0.8300 0.8588 0.6567; 0.9033 0.8589 0.8982"}}, "notes_on_the_results": {"doubts": ["The free path reaches the same state as the route by the tetragonal structure over a lower top whose rows are also in step, so that band's barrier may be only an upper bound. The rest of the free path needn't be uniform, though."]}, "run_times": ["tighter r²SCAN+rVV10 relaxations of the phases in our DFT code, 12 runs (96 atoms): 42 to 242 s each on 8 vCPUs (AMD EPYC, Intel Xeon).", "one route's r²SCAN+rVV10 relaxations and elastic bands in our DFT code, with starts and steps from PET-MAD, 3 runs (96 atoms): 844 to 1,842 s each on 8 vCPUs (AMD EPYC).", "a search for paths with PET-MAD, and its r²SCAN+rVV10 saddles in our DFT code, 2 runs (96 atoms): 793 to 1,531 s each on 16 vCPUs (AMD EPYC).", "r²SCAN+rVV10 single points in our DFT code, with a search for lower electronic states and Bader charges (96 atoms): 777 s on 16 vCPUs (AMD EPYC).", "the phases, bands and saddle relaxed again in r²SCAN, in our DFT code, with steps from PET-MAD (96 atoms): 1,681 s on 8 vCPUs (AMD EPYC).", "tighter r²SCAN relaxations of the phases in our DFT code (96 atoms): 965 s on 8 vCPUs (Intel Xeon).", "r²SCAN single points in our DFT code, with a search for lower electronic states (96 atoms): 365 s on 16 vCPUs (AMD EPYC).", "the phases, bands and saddle relaxed again in PBEsol, in our DFT code, with steps from PET-MAD (96 atoms): 1,194 s on 8 vCPUs (AMD EPYC).", "tighter PBEsol relaxations of the phases in our DFT code (96 atoms): 123 s on 8 vCPUs (AMD EPYC).", "PBEsol single points in our DFT code, with a search for lower electronic states (96 atoms): 95 s on 16 vCPUs (AMD EPYC).", "the phases, bands and saddle relaxed again in LDA, in our DFT code, with steps from PET-MAD (96 atoms): 1,524 s on 8 vCPUs (AMD EPYC).", "tighter LDA relaxations of the phases in our DFT code (96 atoms): 1,588 s on 8 vCPUs (Intel Xeon).", "LDA single points in our DFT code, with a search for lower electronic states (96 atoms): 83 s on 16 vCPUs (AMD EPYC).", "HSE06 single points in our DFT code, with a search for lower electronic states (96 atoms): 57 s on one H200.", "r²SCAN+rVV10 single points in our DFT code, with a search for lower electronic states and Berry phases (96 atoms): 946 s on 16 vCPUs (AMD EPYC).", "r²SCAN single points in our DFT code, with a search for lower electronic states and Berry phases (96 atoms): 1,468 s on 16 vCPUs (AMD EPYC).", "PBEsol single points in our DFT code, with a search for lower electronic states and Berry phases (96 atoms): 289 s on 16 vCPUs (AMD EPYC).", "LDA single points in our DFT code, with a search for lower electronic states and Berry phases (96 atoms): 360 s on 16 vCPUs (Intel Xeon).", "r²SCAN+rVV10 single points in our DFT code, with a search for lower electronic states, 2 runs (96 atoms): 106 s each on 16 vCPUs (AMD EPYC)."]}